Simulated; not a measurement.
{"formula": "HfO2", "space_group": "P2_1/c", "property": "point defect", "of": {"defect": "interstitial Au"}, "method": {"name": "r²SCAN supercell at one k-point, searched from several starting structures in PBEsol, relaxed in VASP, given its energies by single points in our DFT code, corrected for its size, and set against HSE06's band edges, with VASP's changes of energy in a larger supercell of 144 atoms", "program": "VASP 6.6.1 for the supercells' structures, with our DFT code for their energies, our DFT code for the band edges and the permittivity, and pydefect 0.10.1 for the correction", "known_error": "Twenty-nine levels of Ti to Cu, nearly all in tetrahedral semiconductors, were 0.2 eV from measured ones on average, but both in gaps of over 3.5 eV were 0.8 too high; formation energies were 0.5 eV off for Schottky and Frenkel pairs, nearly all in halides, and a like calculation of neutral oxygen vacancies was 0.8 eV off; those tests had no larger supercell and no 4d or 5d guest. All those tests but the oxygen vacancies' had VASP's energies for the supercells, and not our DFT code's. The cells weren't relaxed again in our DFT code, which would usually change the energies only slightly. A capture's relaxation and emission peak are more sensitive to that."}, "notes": ["Charges from +3 to −3 were calculated, in a supercell of 72 atoms whose images lie 9.5 Å apart. There, at one mean-value k-point, away from Γ, VASP relaxed 36 defect structures with PBEsol, and then, with r²SCAN, the best at each charge that the defect held. A relaxation stops, often at its first step in the second functional, once it is predicted to gain under 4 meV more in the first or 8 meV in the second, and that gain is counted. One that runs out of steps may have up to 50 meV left. The size correction (after Kumagai and Oba) uses a static permittivity of 15 to 20 by axis.", "Where Au has a partly filled d or f shell, its levels are less sure, since r²SCAN misplaces such a shell.", "A charge more negative than −1 would be unusual for this defect, and isn't counted. Its last electrons may be trapped on the host's atoms beside it. Whether a charge more negative than −1 is stable isn't known, since that turns on an energy that this method can't give.", "Spin–orbit coupling is left out, though it is strong in the 5d shell of Au, so any level or spin that involves that shell is less sure.", "The remaining notes are on the crystal's structure and ground state.", "The gap in r²SCAN is typically 20 to 30% too narrow, by our tests."], "caution": "Some of these results are doubtful; see the notes after them.", "values": {"host_band_gap_eV": 5.69, "stable_charges": [3, 1, -1], "further_charges_may_be_stable": true, "transition_levels": [{"charges": "+3/+1", "above_valence_band_eV": 2.13, "below_conduction_band_eV": 3.56}, {"charges": "+1/-1", "above_valence_band_eV": 3.68, "below_conduction_band_eV": 2.0}], "formation_energy_with_fermi_level_at_valence_band_top_eV": {"+3": -1.23, "+2": 0.92, "+1": 3.03, "0": 6.92, "-1": 10.39}, "formation_energy_with_fermi_level_in_mid_gap_eV": 5.87, "growth_for_these_energies": {"favours_the_defect": "most", "chemical_potentials_from_elements_at_0_K_eV": {"Au": 0.0}, "in_equilibrium_with": ["elemental Au"]}, "capture_of_a_carrier": {"charge_before": -1, "captures": "hole", "zero_phonon_line_eV": 3.47, "relaxation_energy_eV": 1.02, "mean_phonon_energy_meV": null, "huang_rhys_factor": null, "classical_barrier_to_nonradiative_capture_eV": null, "emission_peak_if_radiative_eV": 2.45, "emission_width_at_300_K_eV": 0.62}}, "structure": {"cell": {"a": 5.115, "b": 5.181, "c": 5.296, "beta": 99.48}, "sites": [["Hf", "4e", 0.2238, 0.0419, 0.2918], ["O", "4e", 0.0519, 0.7424, 0.5216], ["O", "4e", 0.4302, 0.1667, 0.6556]], "relaxed_in": "r²SCAN", "starting_structure": "a measured one from the Crystallography Open Database"}, "ground_state": {"method": "r²SCAN", "program": "our DFT code", "energy_above_hull_meV_per_atom": 0, "magnetic_order": "none"}, "notes_on_the_results": {"notes": ["Aligned by the mean electrostatic potential, HSE06's valence-band top lies 0.69 eV below r²SCAN's, and its conduction-band bottom 0.45 eV above r²SCAN's, whose gap is 4.55 eV with the supercell's settings. These values leave out spin–orbit coupling, which hardly changes the ground state's gap. Unless it is said below, a deep level stays put while those edges move, so its depth changes by that edge's shift.", "The formation energies and levels are from single points in our DFT code with r²SCAN, at the same k-point, on the structures that VASP relaxed: the perfect cell's and the defect's at charges of +3, +2, +1, 0, −1, −2 and −3. The elements' energies are our DFT code's too, as the chemical potentials are. The structures, the spins, the orbitals that decide which states count, the changes in the larger supercell and the relaxation that follows a capture are VASP's. So are r²SCAN's own gap and band edges above, and the energy by which the perfect crystal traps a carrier, which therefore compares only roughly with the energies here.", "With r²SCAN, VASP also relaxed the states that are stable or nearly so in a larger supercell, of 144 atoms whose images lie 12.4 Å apart, and corrected them likewise. That changed their energies by +0.02 eV at +3, −0.01 eV at +2, −0.03 eV at +1, +0.03 eV at 0, +0.10 eV at −1, +0.08 eV at −2 and +0.18 eV at −3. The results include those changes, while the structures, the relaxation that follows a capture and any other state's energy are the first cell's. Counting from the valence-band top, the first cell alone gave (+3/+1) at 2.15 eV; (+1/−1) at 3.62 eV; (−1/−2) at 5.20 eV; (−2/−3) at 5.34 eV. Not all of that is settled.", "The level (+3/+1) takes more than one electron at once, but there the charge +2 lies 0.02 eV higher, so near that a negative U isn't shown. The level (+1/−1) takes more than one electron at once (negative U), and there the charge 0 lies 0.21 eV higher.", "At a charge of +3, it has 4 O at 1.99 Å. At a charge of +1, it has 3 O at 2.05 to 2.20 Å. At a charge of −1, it has 5 O at 2.22 to 2.71 Å and 2 Hf at 2.55 to 2.65 Å, and one O atom has moved 0.9 Å away from it. At a charge of −2, with one unpaired electron and 60% of the atoms' spin on two Hf and one Au, it has 4 O at 2.32 to 2.75 Å and 4 Hf at 2.55 to 2.81 Å, and one O atom has moved 1.6 Å away from it. At a charge of −3, it has 3 O at 2.32 to 2.66 Å and 4 Hf at 2.54 to 2.78 Å, and one O atom has moved 1.7 Å away from it.", "At a charge of −1 the defect can capture a hole from the valence-band top, which frees 3.47 eV. The atoms then move, and give 1.02 eV to phonons, so the emission peaks at 2.45 eV. Of that relaxation, 0.32 eV is the correction for the cell's size, mostly for the ions' polarisation beyond it. The motion and its forces are only those within the cell. By the forces that set off that motion, the phonons' mean energy is 52 meV, and so the Huang–Rhys factor is 20. That makes the band 0.54 eV wide at half its height in the cold, and 0.62 eV at 300 K. The two states' parabolas cross 1.5 eV up, which is the classical barrier to capture without light. Any error in HSE06's gap passes into these energies. This capture is at the level (0/−1), 3.47 eV above the valence-band top and 2.21 eV below the conduction-band bottom. That isn't among the levels above, since the state at a charge of 0 misses being stable by 0.21 eV where it comes nearest. In that state, with one unpaired electron and 46% of the atoms' spin on one Au and one O, it has 5 O at 2.19 to 2.64 Å and 2 Hf at 2.58 to 2.64 Å. The atoms' path between the two charges isn't known, so the phonons' energy, the Huang–Rhys factor and the barrier can't be trusted. This isn't the light of a transition within Au's own d or f shells, which wasn't calculated. The hole is taken from its band's edge, though by this method it first traps itself in this crystal, by 0.40 eV, which would lower the zero-phonon line by as much. In our tests in GaN, this method's emission peaks were 0.15 to 0.9 eV too low.", "These numbers aren't settled, and are only for information. With the Fermi level at the valence-band top, the formation energy came out at 15.58 eV at a charge of −2 and 21.01 eV at −3. Counted from the valence-band top, the runs put the level (−1/−2) at 5.18 eV and the level (−2/−3) at 5.43 eV.", "With the Fermi level less than 0.41 eV above the valence-band top its energy is below zero, so it would form until it had pushed the Fermi level back.", "The size correction reaches 1.9 eV in the first supercell, so the energy at a charge of +3 is less sure. No charge more positive than +3 was calculated, though it may reach one, so a level may be missing, and the formation energy too high. Each charge's spin was chosen at a k-point that splits degenerate levels, and in PBEsol unless another came close there, so a higher one may be the true one. Only its likeliest places were calculated, so a lower one may have been missed. Only the nearest neighbours are listed, so longer bonds may be left out. HSE06 often makes so wide a gap too narrow, by a few tenths of an eV or, in the widest, by over 2 eV, so levels may lie further from one edge or both than is given, and one just inside the true gap may be missed. The edges' error also passes into the formation energies of charged states, and of those with a shallow or localised carrier.", "The functionals r²SCAN, HSE06 and DD-RSH-CAM agree that this defect can turn positive (a donor level) or negative (an acceptor level), but not on its charges: in r²SCAN it is stable at a charge of +3, +1 and −1; in HSE06 and DD-RSH-CAM at +3, +2, +1 and −1. A level counts here however deep it is, and needn't dope the crystal. Further charges may be stable in each. Of the levels that can be compared, (+2/+1) differs most: HSE06 and DD-RSH-CAM put it 37% and 41% of the way up their gaps, and differ by 4% of the gap. These results aren't independent: each hybrid starts from r²SCAN's structures and spins and tries no other charge, and r²SCAN takes HSE06's band edges. The programs differ too, since r²SCAN's energies are our DFT code's and a hybrid's are VASP's, which can account for part of any disagreement. In r²SCAN, the two programs put this defect's levels up to 0.07 eV apart, or 1.2% of the gap."]}, "run_times": {"this_property": ["Our DFT code, r²SCAN single point, 9 runs: from 15 s (12 atoms, 72 k-points) to 75 s (73 atoms, 1 k-point, spin-polarised, charged cell) on 4 vCPUs (Intel Xeon), summing to 5.3 min.", "Our DFT code, HSE06 single point with band energies (12 atoms, 40 k-points, bands at 5 k-points): 63 s on 16 vCPUs (Intel Xeon).", "Our DFT code, r²SCAN single point with band energies (12 atoms, 126 k-points, bands at 4 k-points): 15 s on 4 vCPUs (Intel Xeon).", "Our DFT code, r²SCAN DFPT Γ-point phonons, permittivity and Born charges with their ground state (12 atoms, 72 k-points, further k-points of its own for the field's response): 29 s on 16 vCPUs (Intel Xeon).", "pydefect, finite-size charge corrections, 47 runs: 2 to 4 s each on 4 vCPUs (AMD EPYC), summing to 2.2 min.", "Its runs, timed or not, include those on the perfect crystal, and any on an element, but not those behind its hull of competing phases."]}}